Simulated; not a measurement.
{"title": "Co-reactant's ligand exchange, on α-cristobalite SiO₂(101) with 4.9 single silanols per nm²: first WF₆ binds at O–H and loses F as HF; and in this step iPrOH replaces the grafted group's F with OiPr, releasing HF", "sort": "co-reactant's ligand exchange", "process": "Steps of this sort occur in a co-reactant's half-cycle of atomic layer deposition. These molecules and this surface are one of many combinations that were calculated for comparison, and need not be a working process.", "equation": "O–WF₅* + iPrOH → O–WF₄(OiPr)* + HF", "notation": "A star marks what is bound to the surface. The atoms before a grafted atom count the surface's hydrogens that its ligands have taken, and it may be bonded to more.", "surface": "α-cristobalite SiO₂(101) with 4.9 single silanols per nm², carrying the product of O–H* + WF₆ → O–WF₅* + HF. Its W atom is bonded to one O of the face's own", "molecules": ["WF₆, tungsten hexafluoride", "iPrOH, isopropanol", "HF, hydrogen fluoride"], "series": [{"series": "on α-cristobalite SiO₂(101) with 4.9 single silanols per nm²: first MF₆ binds at O–H and loses F as HF; and in this step iPrOH replaces the grafted group's F with OiPr, releasing HF", "what_changes": "the central atom M", "here": "W"}, {"series": "on α-cristobalite SiO₂(101) with 4.9 single silanols per nm²: first WF₆ binds at O–H and loses F as HF; and in this step HY replaces the grafted group's F with Y, releasing HF", "what_changes": "the molecule HY", "here": "iPrOH"}], "method": {"slab": "The slab was cut from the bulk crystal, with two sheets of tetrahedra. Its lowest layers are held at the bulk's places, and their cut bonds are capped with H. Its top was annealed with the learned potential PET-MAD-S 1.6, and r²SCAN+rVV10 then chose among several forms. The cell has r²SCAN+rVV10's own lattice constants. For this record DFT relaxed all but the 40 held atoms of the slab's 117 (WSi₃₂H₁₅O₆₄F₅), in a periodic cell of 12.86 by 12.86 Å at 99° (1.63 nm²) that is 25 Å high. Any DFT that went into making the slab beforehand, as for its lattice constants, was done in our DFT code, another plane-wave PAW code.", "dft": "Plane-wave PAW DFT in VASP 6.6.1, with a cutoff of 500 eV, the Γ point alone, Gaussian smearing of 0.01 eV and a dipole correction. Each gas is one molecule in a box, at the same cutoff. The PAW datasets are VASP's C_GW_new, F_GW_new, H_GW, O_GW_new, Si and W_sv_GW, whose projectors are applied in real space on slabs. Structures were converged on r²SCAN+rVV10's own forces, to 0.03 eV/Å unless a doubt says otherwise, by our optimiser, in which a learned potential only chooses the next point. Each energy is then a single point from a fresh start, with its total moment held at a whole number. Where a closed shell on a slab had orbitals that polarise easily, or a narrow gap, a start with opposed moments was tried too, and a triplet if that won, if the gap was narrow or, in r²SCAN+rVV10, if one atom had filled and empty levels close together. A molecule with a small gap was tried at other total moments. Other methods began from r²SCAN+rVV10's moments, and on a slab kept an open shell's total. The lowest state is given, and that search can miss a lower one. The values in HSE06-D3(BJ), rev-vdW-DF2 and RPBE are such single points on r²SCAN+rVV10's structures, and not those methods' own minima or saddles. RPBE has no dispersion term, so can put a state that dispersion binds, as it does a large adsorbed molecule, far too high. Short launches in RPBE start each run, seed its spins, and print the charges of r²SCAN+rVV10's orbitals, which they then hold still. Their energies and forces, of which VASP can warn, aren't used.", "search": "Paths were searched with the potential PET-MAD (PET-MAD-S 1.6, learned from r²SCAN without spin), with D3(BJ) added. From 8 choices of reacting atoms it relaxed 224 poses with the bonds half made, tried to climb from 32 of them to saddles, and drove the bonds from 20 other starts, and found 39 paths, repeats included. The choices were of these sorts: at the grafted W, with the molecule's hydrogen going straight to the F; at the grafted W, with the molecule's proton passed on by an OH bonded to one Si. A second learned potential made 192 further searches for saddles and relaxed 200 poses of the adsorbed gas. The path that is given began as the second potential's proposal. 10 of the lowest paths were then tried in DFT. The record gives one that runs downhill from the gas if there is one, and otherwise the lowest, preferring those without side reactions. Each saddle has a negative curvature in DFT, and was followed down on both sides. A lower path, or another reaction altogether, may exist. Any barrier between the gas and the path's start wasn't searched for in DFT.", "clusters": "A value “on a cluster” is the slab's in HSE06-D3(BJ), plus the named method's less HSE06-D3(BJ)'s on C3H9F5O2W, which is cut from each structure around the reacting atoms, with H on its 1 cut bonds. A gas is its own cluster. Those runs are PySCF's, all-electron and scalar-relativistic (X2C), with density fitting and no counterpoise correction. The functionals are in x2c-TZVPPall with added diffuse functions, and the VV10 and rVV10 terms are evaluated on densities that were converged without them. Whatever the cluster leaves out, such as most of a molecule's binding by dispersion, stays the hybrid's. As a test of the cut, the change from r²SCAN+rVV10 to HSE06-D3(BJ) in the barrier differs by 0.04 eV between cluster and slab, or 4% of that value. In six other cases, ωB97M-V's values on a cluster lay a mean 0.07 eV (6%) from its values on the whole slab in our DFT code, mostly binding more, and 0.19 eV (25%) for one adsorption.", "zero_point_terms": "They are harmonic, from the vibrations of 19 atoms at and around the reacting bonds, with all the others held. Each is for r²SCAN+rVV10's own states, and needn't suit a method whose value is between others. DFT's are from central differences of 0.03 Å, which soften the turning of an X–H, so that a free H₂'s or HF's reads up to about 200i cm⁻¹. "}, "known_errors": ["This sort of step missed our check against measurements. Against 4 measured apparent activation energies, of silanes with silica's OH and of water with Al–CH₃, with zero-point terms added, r²SCAN+rVV10 was off by 0.27 eV on average (31% of their mean size), and too low in 2. On the same structures the error was 0.26 eV (30%) in HSE06-D3(BJ), 0.28 eV (33%) in rev-vdW-DF2, 0.48 eV (56%) in RPBE. Of 5 differences over 0.3 eV between those cases, r²SCAN+rVV10 had the right sign in 3, and was off by 0.45 eV (55%) on average. One reference was measured in supercritical CO₂, and one is our slope through two measured rates. No barrier of a metal precursor, or on a nitride, was checked. As a rough test of energies, one molecule's ligand exchanges in r²SCAN+rVV10 released this share of a whole cycle's measured heat, which includes the film's condensation: 72% for Al₂O₃. These checks, and any counts of repeated searches, are from calculations in our DFT code, another code. On our DFT code's structures for 81 cases, VASP's barriers and energies differed from that code's by a mean 0.016 eV in r²SCAN+rVV10 (1.4% of their mean size), by 0.009 eV or less in HSE06-D3(BJ) and RPBE (under 1%), and by 0.031 eV in rev-vdW-DF2 (3%). In the 38 quickest of 64 cases that were repeated whole, r²SCAN+rVV10's values differed by a median 0.013 eV (1%). But three of those searches ended with another path or site, and had values up to fourfold, or 1.5 eV, apart.", "In 97 random steps of this kind, searched with one potential, a second search with twice the tries found a path more than 0.1 eV lower, or one with no barrier, in 16, where barriers averaged 0.9 eV. Three slower ones hadn't ended, and neither search can find a mechanism that wasn't among its routes.", "In our DFT code, a finer k-mesh moved barriers and reaction energies by under 0.01 eV on average (under 1%), and by 0.17 eV at most.", "Energies are electronic ones, extrapolated to no smearing, with no zero-point, thermal or entropy terms and no spin–orbit coupling. They hold for this slab and coverage, and the slab's size wasn't varied for this case."], "reacting_bonds": {"site_and_mechanism": "at the grafted W, with the molecule's hydrogen going straight to the F", "bonds_to_form": ["H129–F116", "W112–O121"], "bonds_to_break": ["O121–H129"], "bonds_free_to_break_or_stay": ["W112–F116"]}, "outcome": "One saddle was found on the path.", "values": [{"quantity": "barrier", "definition": "The energy of the saddle less that of the adsorbed complex. The path itself starts 0.24 eV above the latter, and no barrier between those two was calculated.", "eV": {"r²SCAN+rVV10": 0.93, "HSE06-D3(BJ)": 1.13, "rev-vdW-DF2": 0.99, "RPBE": 1.46, "ωB97M-V on a cluster": 1.11}, "agreement": "The slab's 3 methods with dispersion span 0.20 eV, or 22% of r²SCAN+rVV10's value.", "zero_point_term_to_add_eV": {"r²SCAN+rVV10": -0.09}}, {"quantity": "saddle's energy from the gas", "definition": "The energy of the saddle less that of the reactants apart. It's negative where the saddle lies below the gas's level.", "eV": {"r²SCAN+rVV10": -0.02, "HSE06-D3(BJ)": 0.18, "rev-vdW-DF2": 0.1, "RPBE": 1.1, "ωB97M-V on a cluster": 0.16}, "agreement": "The slab's 3 methods with dispersion lie on both sides of zero, and span 0.20 eV.", "zero_point_term_to_add_eV": {"r²SCAN+rVV10": -0.03}}, {"quantity": "reverse barrier", "definition": "The energy of the saddle less that of the path's end.", "eV": {"r²SCAN+rVV10": 0.63, "HSE06-D3(BJ)": 0.84, "rev-vdW-DF2": 0.7, "RPBE": 1.01, "ωB97M-V on a cluster": 0.77}, "agreement": "The slab's 3 methods with dispersion span 0.21 eV, or 33% of r²SCAN+rVV10's value.", "zero_point_term_to_add_eV": {"r²SCAN+rVV10": -0.02}}, {"quantity": "adsorption energy", "definition": "The energy of the adsorbed complex less that of the reactants apart. It's negative where the gas binds, before it reacts. Only places near the reacting sites were searched.", "eV": {"r²SCAN+rVV10": -0.95, "HSE06-D3(BJ)": -0.95, "rev-vdW-DF2": -0.9, "RPBE": -0.36, "ωB97M-V on a cluster": -0.95}, "agreement": "The slab's 3 methods with dispersion agree on the sign, and span 0.05 eV, or 5% of r²SCAN+rVV10's value. RPBE, without dispersion, has the same sign as r²SCAN+rVV10.", "zero_point_term_to_add_eV": {"r²SCAN+rVV10": 0.06}}, {"quantity": "reaction energy", "definition": "The energy of the products apart less that of the reactants apart. It's negative where the step releases energy. The surface after was relaxed from this path's end, and may not be in its lowest form.", "eV": {"r²SCAN+rVV10": -0.33, "HSE06-D3(BJ)": -0.43, "rev-vdW-DF2": -0.34, "RPBE": 0.11, "ωB97M-V on a cluster": -0.37}, "agreement": "The slab's 3 methods with dispersion agree on the sign, and span 0.10 eV, or 30% of r²SCAN+rVV10's value. RPBE, without dispersion, has the opposite sign to r²SCAN+rVV10.", "zero_point_term_to_add_eV": {"r²SCAN+rVV10": -0.06}}, {"quantity": "reaction energy to the lowest product found", "definition": "The same equation's energy, to the lowest product of a separate search over sites and conformers, which a learned potential proposed and DFT relaxed. No path to that product was calculated. This case's series take this value. Its route or site, before it relaxed: at the grafted W, with the molecule's proton passed on by an OH bonded to one Si. In it O107 is bonded to H129 and Si83; W112 is bonded to O121, F116, F113, O105, F117 and F115; O121 is bonded to C119 and W112; H129 is bonded to O107.", "eV": {"r²SCAN+rVV10": -0.45, "HSE06-D3(BJ)": -0.51, "rev-vdW-DF2": -0.44, "RPBE": 0.11}, "agreement": "The slab's 3 methods with dispersion agree on the sign, and span 0.07 eV, or 16% of r²SCAN+rVV10's value. RPBE, without dispersion, has the opposite sign to r²SCAN+rVV10."}, {"quantity": "reaction energy before anything leaves", "definition": "The energy of the path's end less that of the reactants apart.", "eV": {"r²SCAN+rVV10": -0.64, "HSE06-D3(BJ)": -0.66, "rev-vdW-DF2": -0.6, "RPBE": 0.08, "ωB97M-V on a cluster": -0.61}, "agreement": "The slab's 3 methods with dispersion agree on the sign, and span 0.06 eV, or 9% of r²SCAN+rVV10's value. RPBE, without dispersion, has the opposite sign to r²SCAN+rVV10.", "zero_point_term_to_add_eV": {"r²SCAN+rVV10": -0.01}}, {"quantity": "desorption energy of what leaves", "definition": "The energy of the products apart less that of the path's end. It includes the surface's relaxation afterwards, and no barrier to it was searched for.", "eV": {"r²SCAN+rVV10": 0.31, "HSE06-D3(BJ)": 0.23, "rev-vdW-DF2": 0.25, "RPBE": 0.03, "ωB97M-V on a cluster": 0.24}, "agreement": "The slab's 3 methods with dispersion agree on the sign, and span 0.08 eV, or 26% of r²SCAN+rVV10's value.", "zero_point_term_to_add_eV": {"r²SCAN+rVV10": -0.06}}], "rate_constants": {"about": "log₁₀ of rates in s⁻¹ over one saddle at one site, by harmonic transition-state theory. Each takes its method's energies, and r²SCAN+rVV10's quantum vibrations of the atoms that the zero-point terms cover, with those under 50 cm⁻¹ raised to that. The spread is that of the methods with dispersion. It isn't the whole error, since tunnelling, other paths, anharmonic motion and the other atoms' entropy are left out. None is given where a barrier is too low for the theory, or from a molecule that the method binds by under 3kT. They haven't been checked against measurements, and aren't rates of growth or etching.", "tables": [{"of": "From the gas over the saddle. It's for a free site and an ideal gas at 1 Torr, and holds while adsorbed molecules mostly desorb again. None is given where they would mostly fill the site.", "rates": [{"celsius": 100, "log10_per_second": {"r²SCAN+rVV10": 0.5, "HSE06-D3(BJ)": -2.2, "rev-vdW-DF2": -1.0, "RPBE": -14.5, "ωB97M-V on a cluster": -1.9}, "spread_in_decades": 2.7}, {"celsius": 200, "log10_per_second": {"r²SCAN+rVV10": 0.4, "HSE06-D3(BJ)": -1.7, "rev-vdW-DF2": -0.8, "RPBE": -11.4, "ωB97M-V on a cluster": -1.5}, "spread_in_decades": 2.1}, {"celsius": 300, "log10_per_second": {"r²SCAN+rVV10": 0.4, "HSE06-D3(BJ)": -1.3, "rev-vdW-DF2": -0.6, "RPBE": -9.4, "ωB97M-V on a cluster": -1.2}, "spread_in_decades": 1.7}, {"celsius": 400, "log10_per_second": {"r²SCAN+rVV10": 0.4, "HSE06-D3(BJ)": -1.1, "rev-vdW-DF2": -0.4, "RPBE": -7.9, "ωB97M-V on a cluster": -0.9}, "spread_in_decades": 1.5}]}, {"of": "From the adsorbed complex over the saddle. The molecule can desorb instead, so this doesn't rank gases by how readily they react.", "rates": [{"celsius": 100, "log10_per_second": {"r²SCAN+rVV10": 0.7, "HSE06-D3(BJ)": -2.1, "rev-vdW-DF2": -0.2, "RPBE": -6.4, "ωB97M-V on a cluster": -1.8}, "spread_in_decades": 2.8}, {"celsius": 200, "log10_per_second": {"r²SCAN+rVV10": 3.1, "HSE06-D3(BJ)": 0.9, "rev-vdW-DF2": 2.4, "RPBE": -2.5, "ωB97M-V on a cluster": 1.2}, "spread_in_decades": 2.2}, {"celsius": 300, "log10_per_second": {"r²SCAN+rVV10": 4.6, "HSE06-D3(BJ)": 2.8, "rev-vdW-DF2": 4.1, "RPBE": 0.0, "ωB97M-V on a cluster": 3.1}, "spread_in_decades": 1.8}, {"celsius": 400, "log10_per_second": {"r²SCAN+rVV10": 5.7, "HSE06-D3(BJ)": 4.2, "rev-vdW-DF2": 5.3, "RPBE": 1.8, "ωB97M-V on a cluster": 4.4}, "spread_in_decades": 1.5}]}, {"of": "Backwards from the path's end over the saddle. The molecule can desorb instead, so this doesn't rank gases by how readily they react.", "rates": [{"celsius": 100, "log10_per_second": {"r²SCAN+rVV10": 3.6, "HSE06-D3(BJ)": 0.7, "rev-vdW-DF2": 2.7, "RPBE": null, "ωB97M-V on a cluster": 1.7}, "spread_in_decades": 2.9}, {"celsius": 200, "log10_per_second": {"r²SCAN+rVV10": 5.3, "HSE06-D3(BJ)": 3.0, "rev-vdW-DF2": 4.5, "RPBE": null, "ωB97M-V on a cluster": 3.7}, "spread_in_decades": 2.3}, {"celsius": 300, "log10_per_second": {"r²SCAN+rVV10": 6.4, "HSE06-D3(BJ)": 4.4, "rev-vdW-DF2": 5.7, "RPBE": null, "ωB97M-V on a cluster": 5.1}, "spread_in_decades": 2.0}, {"celsius": 400, "log10_per_second": {"r²SCAN+rVV10": 7.1, "HSE06-D3(BJ)": 5.5, "rev-vdW-DF2": 6.6, "RPBE": null, "ωB97M-V on a cluster": 6.0}, "spread_in_decades": 1.6}]}]}, "notes": ["HSE06-D3(BJ)'s exact exchange is on VASP's coarser grid (PRECFOCK = Fast). "], "states": {"about": "All of these are r²SCAN+rVV10's, unless a key names another method. An atom's number is its place in the cell, and a bonded neighbour is any atom within about 1.3 times the sum of the covalent radii, which at a saddle can be a mere contact. Energies count from the surface before the step, with any arriving gas far away. An imaginary wavenumber is from DFT's curvature along a direction that the optimiser's model gave, so its size is roughly a lower limit. Stiff vibrations are the harmonic ones above 1300 cm⁻¹, of the atoms around the reacting bonds alone. A slab's gap and edges are those of the whole thin slab at its k-points, surface states and underside included, so they aren't the material's own. Where a molecule has no bound empty level, its LUMO is a state of its box. The dipole is the whole cell's, and is positive where its positive end is on top. Bader's charges are from VASP's smooth valence density, in basins that critic2 found, and in tests lay up to 0.23 e from those of our DFT code (about 6% of Si's, and 10% of H's). ", "in_order": [{"state": "the surface before the step", "is": "a minimum", "lengths_Å": {"W112–F116": 1.84}, "bonded_neighbours_Å": {"W112": "O105 1.83, F114 1.84, F116 1.84, F113 1.85, F115 1.86, F117 1.87", "F116": "W112 1.84"}, "bader_charges_e": {"W112": 3.39, "F116": -0.58}, "gap_eV": {"r²SCAN+rVV10": 3.35, "HSE06-D3(BJ)": 4.51}, "band_edges_from_the_vacuum_eV": {"r²SCAN+rVV10": {"highest_filled": -8.51, "lowest_empty": -5.16}, "HSE06-D3(BJ)": {"highest_filled": -9.41, "lowest_empty": -4.9}}, "dipole_e_Å": -0.3}, {"state": "the arriving gas", "is": "a molecule of C₃H₈O", "lengths_Å": {"O121–H129": 0.96}, "bonded_neighbours_Å": {"O121": "H129 0.96, C119 1.43", "H129": "O121 0.96"}, "bader_charges_e": {"O121": -1.18, "H129": 0.61}, "homo_lumo_gap_eV": {"r²SCAN+rVV10": 6.25, "HSE06-D3(BJ)": 6.87}}, {"state": "the adsorbed complex", "is": "a minimum off the path, the lowest that was found with the gas whole, which may lie at another site", "energy_eV": -0.95, "lengths_Å": {"O121–H129": 0.98, "O121–H110": 1.73, "O121–H101": 1.74}, "bonded_neighbours_Å": {"H101": "O97 0.98", "H110": "O107 0.98", "O121": "H129 0.98, C119 1.45", "H129": "O121 0.98"}, "bader_charges_e": {"H101": 0.67, "H110": 0.71, "O121": -1.21, "H129": 0.65, "sum over the atoms from the gas": 0.05}, "gap_eV": {"r²SCAN+rVV10": 2.77, "HSE06-D3(BJ)": 3.9}, "dipole_e_Å": 0.0}, {"state": "the path's start", "is": "a minimum", "energy_eV": -0.7, "lengths_Å": {"H129–F116": 1.94, "W112–O121": 2.18, "O121–H129": 0.97, "W112–F116": 1.9}}, {"state": "the saddle", "is": "a saddle", "energy_eV": -0.02, "lengths_Å": {"H129–F116": 1.04, "W112–O121": 1.97, "O121–H129": 1.34, "W112–F116": 2.26}, "angles_deg": {"O121–H129–F116": 133, "W112–F116–H129": 79, "H129–O121–W112": 86, "F116–W112–O121": 62}, "imaginary_wavenumber_per_cm": 283, "bonded_neighbours_Å": {"W112": "O105 1.84, O121 1.97, F113 1.85, F114 1.87, F117 1.89, F115 1.90, F116 2.26", "F116": "H129 1.04, W112 2.26", "O121": "C119 1.46, W112 1.97", "H129": "F116 1.04"}, "bader_charges_e": {"W112": 3.32, "F116": -0.72, "O121": -1.11, "H129": 0.72}, "gap_eV": {"r²SCAN+rVV10": 3.53, "HSE06-D3(BJ)": 4.62}, "dipole_e_Å": -0.05}, {"state": "the path's end", "is": "a minimum", "energy_eV": -0.64, "lengths_Å": {"H129–F116": 0.94, "W112–O121": 1.85, "O121–H129": 1.8, "W112–F116": 3.95}, "bonded_neighbours_Å": {"W112": "O105 1.84, O121 1.85, F114 1.86, F113 1.87, F117 1.87, F115 1.89", "F116": "H129 0.94", "O121": "C119 1.47, W112 1.85", "H129": "F116 0.94"}, "bader_charges_e": {"W112": 3.32, "F116": -0.82, "O121": -1.06, "H129": 0.8}, "gap_eV": {"r²SCAN+rVV10": 3.25, "HSE06-D3(BJ)": 4.42}, "dipole_e_Å": 0.17}, {"state": "the surface after the step", "is": "a minimum", "lengths_Å": {"W112–O121": 1.81}, "bonded_neighbours_Å": {"W112": "O121 1.81, O105 1.85, F113 1.86, F117 1.87, F114 1.87, F115 1.91", "O121": "C119 1.45, W112 1.81"}, "bader_charges_e": {"W112": 3.31, "O121": -1.02}, "gap_eV": {"r²SCAN+rVV10": 3.75, "HSE06-D3(BJ)": 4.94}, "band_edges_from_the_vacuum_eV": {"r²SCAN+rVV10": {"highest_filled": -7.99, "lowest_empty": -4.24}, "HSE06-D3(BJ)": {"highest_filled": -8.92, "lowest_empty": -3.98}}, "dipole_e_Å": 0.08}, {"state": "the leaving gas", "is": "a molecule of HF", "lengths_Å": {"H129–F116": 0.92}, "stiff_vibrations_per_cm": [4044], "bonded_neighbours_Å": {"F116": "H129 0.92", "H129": "F116 0.92"}, "bader_charges_e": {"F116": -0.75, "H129": 0.75}, "homo_lumo_gap_eV": {"r²SCAN+rVV10": 9.72, "HSE06-D3(BJ)": 10.72}}]}, "structures": {"about": "Positions in Å of the reacting groups and the atoms that hold them, with the vacuum along +z. The slab is periodic in its plane, so two bonded atoms may be printed a cell apart. The minima and saddles are r²SCAN+rVV10's.", "the path's start": "O105 4.91 11.66 14.24; W112 4.37 11.73 16.00; F113 4.02 11.87 17.81; F114 5.04 10.01 16.34; F115 2.91 10.54 15.71; F116 4.99 13.53 16.14; F117 2.87 12.81 15.57; C118 8.04 10.12 17.23; C119 7.59 10.91 16.03; C120 8.67 11.77 15.41; O121 6.50 11.84 16.47; H122 8.49 10.77 17.98; H123 7.20 9.58 17.68; H124 8.78 9.39 16.90; H125 7.12 10.27 15.29; H126 8.30 12.31 14.54; H127 9.07 12.48 16.14; H128 9.49 11.12 15.08; H129 6.76 12.76 16.35", "the saddle": "O105 4.92 11.60 14.21; W112 4.46 11.55 15.99; F113 4.06 11.92 17.76; F114 5.02 9.80 16.33; F115 2.94 10.45 15.70; F116 5.29 13.65 16.05; F117 3.09 12.80 15.60; C118 7.99 10.25 17.36; C119 7.51 10.93 16.10; C120 8.54 11.82 15.45; O121 6.36 11.78 16.44; H122 8.34 10.98 18.08; H123 7.19 9.66 17.81; H124 8.82 9.58 17.10; H125 7.15 10.19 15.38; H126 8.16 12.29 14.55; H127 8.87 12.60 16.15; H128 9.41 11.22 15.18; H129 6.15 13.09 16.25", "the path's end": "O105 4.90 11.63 14.22; W112 4.65 11.77 16.04; F113 4.15 12.01 17.82; F114 5.53 10.19 16.48; F115 3.12 10.68 15.89; F116 6.52 15.19 15.43; F117 3.71 13.35 15.73; C118 8.25 13.21 17.58; C119 7.65 12.20 16.63; C120 8.40 12.05 15.32; O121 6.28 12.62 16.31; H122 8.35 14.18 17.10; H123 7.63 13.31 18.47; H124 9.24 12.87 17.87; H125 7.53 11.22 17.11; H126 7.88 11.38 14.64; H127 8.54 13.02 14.84; H128 9.39 11.63 15.52; H129 6.37 14.30 15.69"}, "run_times": ["search for the lowest product with the learned potential PET-MAD and D3(BJ), 2 runs (119 to 129 atoms): 458 to 752 s each on 16 vCPUs (AMD EPYC, Intel Xeon).", "first guesses at the step's saddles with the learned potential PET-MAD and D3(BJ), 2 runs (119 to 129 atoms): 393 to 653 s each on 16 vCPUs (AMD EPYC).", "relaxations with a learned potential, and not DFT, 3 runs (117 to 129 atoms): 31 to 60 s each on one shared H100.", "checks of the proposed structures with the learned potential PET-MAD and D3(BJ), 3 runs (119 to 129 atoms): 47 to 597 s each on 8 vCPUs (AMD EPYC).", "search for the step's paths with the learned potential PET-MAD and D3(BJ) (129 atoms): 6,356 s on 16 vCPUs (AMD EPYC).", "searches for saddles and their ends with a learned potential, and not DFT, 3 runs (129 atoms): 41 to 312 s each on one shared H100.", "single points of a molecule or a capped cluster in HSE06-D3(BJ), ωB97M-V, r²SCAN+rVV10, in a triple-zeta basis, in PySCF, 4 runs (2 to 18 atoms): 8 to 230 s each on 8 vCPUs (AMD EPYC).", "single points of a molecule or a capped cluster in HSE06-D3(BJ), ωB97M-V, r²SCAN+rVV10, in a triple-zeta basis, in PySCF, 3 runs (20 atoms): 249 to 291 s each on 16 vCPUs (AMD EPYC, Intel Xeon)."]}